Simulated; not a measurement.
{"formula": "CuCdF4", "space_group": "I4/mcm", "property": "surface energy and band edges", "of": {"face": "(1 0 0)", "termination": "2 F, with CuCd at 0.97 Å beneath it as cut"}, "method": {"name": "r²SCAN on a slab, with HSE06 for the band edges that are marked so", "program": "dft", "known_error": "Magnets with a gap are untested, and on ten faces of other crystals ionisation energies were on average 0.8 eV too low in r²SCAN and 0.4 eV off in HSE06, and up to 1.7 and 1.1 too low."}, "notes": ["The slab was started in the crystal's magnetic order, and no other was tried at the face.", "The band edges are the crystal's own, and leave out the face's states in the gap.", "The moments are sizes, for each element's outermost atoms, however deep those lie. Each is within a sphere whose radius is about 0.4 of its atom's shortest bond, so a change in that bond at the face changes the value by that alone.", "The cut breaks 14.6 Cd–F (2.32 Å) bonds per nm², besides 14.6 Cu–F (2.74 Å) contacts, for the two new faces together.", "The slab's atoms weren't shaken in DFT, so any distortion that orders the orbitals at the face may have been missed. In our tests with a U on six faces whose ions have a choice of orbitals, shaking lowered two surface energies, by 12 and 23%.", "The slab is bare and stoichiometric. A learned potential (PET-OMat) chose its cut and starting positions, from which r²SCAN relaxed it, with its middle held. A reconstruction may have been missed.", "The remaining notes are on the crystal's structure and ground state.", "r²SCAN can choose the wrong magnetic order, or give one to a crystal that really has none."], "caution": "The crystal's structure or ground state is in some doubt; see the notes after the results.", "values": {"surface_energy_J_per_m2": 0.55, "ionisation_energy_eV": 8.17, "electron_affinity_eV": 5.92, "ionisation_energy_hse06_eV": 10.05, "electron_affinity_hse06_eV": 4.59, "gap_at_face_eV": 2.13, "filled_surface_states_above_valence_top_eV": 0.12, "tensile_surface_stress_averaged_over_directions_N_per_m": 0.5, "outer_atoms_move_out_from_slab_middle_A": {"F": -0.05}, "moment_within_spheres_of_topmost_atoms_μB": {"Cu": 0.75}, "their_moment_within_spheres_in_the_crystal_μB": {"Cu": 0.76}}, "structure": {"cell": {"a": 5.333, "c": 10.272}, "sites": [["Cu", "4d", 0, 0.5, 0], ["Cd", "4a", 0, 0, 0.25], ["F", "16l", 0.1815, 0.6815, 0.1277]], "relaxed_in": "r²SCAN", "starting_structure": "a measured one from the Crystallography Open Database", "slab": {"atoms": 72, "thickness_A": 16.0, "surface_cell": {"a": 5.33, "b": 10.27, "gamma": 90.0}}}, "ground_state": {"method": "r²SCAN", "program": "dft", "energy_above_hull_meV_per_atom": 0, "magnetic_order": "antiferromagnetic"}, "notes_on_the_results": {"notes": ["The remaining notes are on the crystal's structure and ground state.", "Without a U, the gap in r²SCAN of a compound with moments on an open d shell can be several times too narrow."]}, "run_times": {"this_property": ["The learned potential PET-OMat, first guess at the structure, which DFT may not use (24 atoms): 9 s on 4 vCPUs (AMD EPYC).", "The learned potential PET-OMat, screening and relaxations of candidate slabs, 4 runs: from 93 s (at most 96 atoms, 1 face) to 4.9 min (at most 179 atoms, 4 faces) on 16 vCPUs (AMD EPYC), summing to 12 min.", "r²SCAN relaxation in a fixed cell, 6 runs (spin-polarised, cell with vacuum): from 38 s (48 atoms, 8 k-points, 3 steps) to 7.4 min (120 atoms, 8 k-points, 6 steps) on 16 vCPUs, summing to 18 min.", "r²SCAN single point, 10 runs (spin-polarised, cell with vacuum): from 14 s (96 atoms, 2 k-points) to 3.9 min (120 atoms, 8 k-points) on 16 vCPUs, summing to 12 min.", "r²SCAN single point, 3 runs (24 atoms, spin-polarised): from 22 s (40 k-points) to 36 s (48 k-points) on 4 vCPUs (Intel Xeon), summing to 88 s.", "r²SCAN single point with band energies, 3 runs (spin-polarised, cell with vacuum): from 3.4 min (72 atoms, 8 k-points, bands at 18 k-points) to 5.8 min (144 atoms, 6 k-points, bands at 14 k-points) on 16 vCPUs, summing to 13 min.", "r²SCAN single point with band energies (24 atoms, 32 k-points, bands at 1 k-point, spin-polarised): 20 s on 4 vCPUs (Intel Xeon).", "HSE06 single point with band energies (24 atoms, 32 k-points, bands at 2 k-points, spin-polarised): 36 s on 16 vCPUs (AMD EPYC).", "HSE06 single point, 3 runs (spin-polarised, cell with vacuum): from 2.0 min (48 atoms, 6 k-points) to 5.4 min (72 atoms, 6 k-points) on 16 vCPUs (AMD EPYC), summing to 9.6 min.", "Together these used 17 vCPU-hours.", "These runs were for 3 cuts of its faces together."]}}